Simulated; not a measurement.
{"formula": "Nb2CoAl3", "space_group": "P6_3/mmc", "property": "magnetocrystalline anisotropy and orbital moments", "method": {"name": "r²SCAN with spin–orbit coupling, in the projected form, by second variation, summed by tetrahedra", "program": "dft", "known_error": "On 20 ferromagnetic metals in our tests, given their measured structures and orders, it had the measured easy direction for 16 and the anisotropy constant within a factor of two for 10, but another order can reverse its sign. r²SCAN has no unique form for spins that can tilt. On 60 random magnets with small cells, in the DFT code but with smearing, older PAW data and coarser k-meshes, the spin–orbit part in its multicollinear form, which we trust less, differed from the projected form's by a median of 21%, and had the other sign for 6. In the projected form, second variation came within 10% of self-consistent runs for 56 of the 58 of those that had both."}, "notes": ["In the calculated order, spins are opposed in all of the Co–Co pairs at 3.91 Å and in none at 5.12 Å. The real crystal's pattern can be another.", "The anisotropy is for 0 K, and includes the dipolar energy. We haven't tested the orbital moments against measurements.", "The remaining notes are on the crystal's structure and ground state.", "r²SCAN can give a metal moments that are too large, or that the real one lacks, and can choose the wrong order."], "caution": "The crystal's structure or ground state is in some doubt; see the notes after the results.", "structure": {"cell": {"a": 5.117, "c": 7.821}, "sites": [["Nb", "4f", "1/3", "2/3", 0.0695], ["Co", "2a", 0, 0, 0], ["Al", "6h", 0.833, 0.666, 0.25]], "relaxed_in": "r²SCAN", "starting_structure": "a calculated one from the Open Quantum Materials Database"}, "values": {"anisotropy_constant_MJ_per_m3": 0.31, "anisotropy_energy_meV_per_magnetic_atom": 0.17, "easy_axis": "c", "direction_is_clear_of_the_k_point_error": true, "orbital_moments_μB": {"spins along c": {"Nb": 0.014, "Co": 0.109}, "spins along a": {"Nb": -0.003, "Co": 0.073}}}, "ground_state": {"method": "r²SCAN", "program": "dft", "energy_above_hull_meV_per_atom": 0, "magnetic_order": "antiferromagnetic", "kind_of_order_is_decided_in_this_method": false}, "notes_on_the_results": {"notes": ["Spin–orbit coupling is added to the collinear state by second variation. In r²SCAN the spin moments within atomic spheres are Nb ±0.07, Co ±1.04 μB.", "The easy axis is c. Spins at right angles to it, along a, cost 0.171 meV per magnetic atom more, so K = 0.309 MJ/m³, to within about 0.039 from the k-points and how they are summed.", "In meV per magnetic atom, the energy along a less that along c is made of +0.221 from spin–orbit coupling in second variation with smearing, −0.044 from removing the smearing and −0.006 from the dipolar fields between the atoms (without a sample's shape). Half the change in each element's spin–orbit energy is Nb +0.126, Co +0.107, Al −0.007. That splits what two elements cause together equally between them, and would add up to the first part if second order were exact.", "Orbital moments are means over a site's atoms, projected on orthogonalised (Löwdin) atomic orbitals, in second variation, and positive where parallel to the atom's spin.", "The dipolar part is summed over the spin density of the run without spin–orbit coupling. It leaves out each atom's field on itself, taking an atom to be all the points that lie nearest to it.", "In its projected form, r²SCAN sees the spin density only along the direction that is being tested, so a tilt of the spins away from that direction has no exchange field.", "The finest k-mesh has 2,560 points. The directions' energies are summed on it by tetrahedra, which have no smearing but converge more slowly with the k-mesh. The density, the spin and orbital moments and the elements' shares have a Gaussian smearing of 0.1 eV. The PAW data and the cutoff, of 561 eV, are the defaults of the DFT code.", "The remaining notes are on the crystal's structure and ground state.", "The magnetic order is undecided, since the lowest states are too close to rank with confidence."]}, "run_times": {"this_property": ["r²SCAN single point (12 atoms, 320 k-points, spin-polarised): 40 s on 4 vCPUs (Intel Xeon).", "NumPy and SciPy, dipolar sum over the spin density: 11 s on 4 vCPUs (Intel Xeon).", "r²SCAN single point with force-theorem magnetic anisotropy, continued from the converged state (12 atoms, 320 k-points, 2,560-point k-mesh for the non-self-consistent bands, spin-polarised): 6.6 min on 4 vCPUs (Intel Xeon).", "Together these used 30 vCPU-minutes."]}}